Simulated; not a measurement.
{"formula": "SrCaCdAs2", "space_group": "Cmc2_1", "property": "effective masses", "method": {"name": "r²SCAN+rVV10 without spin–orbit coupling or phonons, as the bare bands' conductivity masses, averaged over each edge's carriers at 300 K", "program": "The DFT code and BoltzTraP2 26.3.1", "known_error": "In our tests against HSE06 with spin–orbit coupling, r²SCAN's mean masses were 8% off for the electrons of 12 semiconductors and 13% off for the holes of nine, which were mostly too light."}, "notes": ["A carrier's mass is the harmonic mean over directions.", "The distance to the next band is the least at one k-point, among the states within 0.1 eV of the edge.", "The remaining notes are on the crystal's structure and ground state.", "The gap in r²SCAN+rVV10 is typically 20 to 30% too narrow, by our tests."], "values": {"electron_mass_mₑ": 0.18, "electron_masses_by_direction_mₑ": {"along c": 0.16, "along a": 0.19, "along b": 0.2}, "electron_density_of_states_mass_mₑ": 0.17, "effective_density_of_conduction_states_at_300_K_per_cm3": 1.8e+18, "conduction_bottom_at": "Γ", "distance_to_the_next_conduction_band_eV": 0.34, "hole_mass_mₑ": 0.45, "hole_masses_by_direction_mₑ": {"along c": 0.32, "along a": 0.47, "along b": 0.71}, "hole_density_of_states_mass_mₑ": 0.57, "effective_density_of_valence_states_at_300_K_per_cm3": 1.1e+19, "valence_top_at": "Γ", "distance_to_the_next_valence_band_eV": 0.0}, "structure": {"cell": {"a": 4.375, "b": 17.137, "c": 7.018}, "sites": [["Sr", "4a", 0, 0.1983, 0], ["Ca", "4a", 0, 0.0275, 0.317], ["Cd", "4a", 0, 0.4022, 0.1484], ["As", "4a", 0, 0.1736, 0.5344], ["As", "4a", 0, 0.4402, 0.5297]], "relaxed_in": "r²SCAN+rVV10", "starting_structure": "a calculated one, made by putting other elements into a structure from the Materials Project or the Crystallography Open Database and relaxing it with the learned potential PET-OMat"}, "ground_state": {"method": "r²SCAN+rVV10", "program": "dft", "energy_above_hull_meV_per_atom": 0, "magnetic_order": "none"}, "run_times": {"this_property": ["r²SCAN+rVV10 single point with band energies, 2 runs (10 atoms, 40 k-points): 18 s (bands at 1 k-point) and 52 s (bands at 42 k-points) on 4 vCPUs (Intel Xeon).", "r²SCAN+rVV10 single point with band energies, 5 runs (10 atoms, 40 k-points): from 14 s (bands at 108 k-points) to 56 s (bands at 320 k-points) on 16 vCPUs (Intel Xeon), summing to 3.2 min.", "BoltzTraP2, band interpolation and Boltzmann transport (10 atoms, 5 bands, 489 irreducible k-points): 15 s on 4 vCPUs (AMD EPYC).", "Together these used 56 vCPU-minutes."]}}